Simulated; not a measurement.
{"material": "amorphous SiO₂/largely crystalline HfO₂ with an oxide layer of 75% Ho and 25% Ge", "family": "dipole layers between amorphous silica and largely crystalline hafnia", "design": {"dopant": "Ho", "codopant": "Ge", "share": 25}, "added_cations_1e14_per_cm2": {"Ge": 1.81, "Ho": 5.44}, "method": "Learned potentials made this structure. NEP89 quenched the two films, and PET-MAD relaxed them, and then, with every mass set to 25 u, melted the middle of the stack at 5000 K, held it at 3200 K for 4.5 ps, cooled it to 1400 K in 9 ps and then to 100 K, and relaxed it. r²SCAN in our DFT code at 500 eV (PAW, Γ point, dipole correction) then relaxed it for up to 12 steps, towards 0.12 eV/Å. Atoms tagged 0 stayed where the potentials put them, and those tagged 2 moved as one body. The undoped stacks' and crystalline oxides' values were calculated beforehand in our DFT code, with the same PAW files. A threshold shift is the vacuum step of a blank, which is the same stack with a layer of HfO₂, less this stack's. The learned potential is poor for open 4f shells, so it melted Y in place of Ho, and only the DFT relaxation tells the two apart. There Ho is trivalent, with its 4f electrons held in the core, so their levels are left out of the gap.", "check_against_measurements": "This method missed its check: for six elements, differences between mean shifts were 0.32 V off, where 0.25 was allowed and predicting no change gives 0.44. That supports a large change's direction, and not its size. The other quantities are unchecked. No measured shift was compared for Ge. No measured shift was compared for Ho.", "limits": "There is no silicon channel, gate metal or fixed charge, and the layer was put at the interface by hand. The potentials have no explicit long-range electrostatics. PET-MAD's energies favour large dipoles more than r²SCAN's do, so it probably exaggerates differences between layers. The slab's free faces can set its gap. The melt's height is fixed by an assumed volume for each oxide, which the added thickness mostly repeats.", "note": "This is one small glass. Its step scatters from glass to glass by 0.6 to 1.2 V, depending on the layer, so only the mean of many is a prediction. A state's shares are as our DFT code divides it among the atoms, and another division would give other shares.", "caution": "Some of these results are doubtful; see the notes after them.", "zero_of_the_shifts": "The blank only adds HfO₂ to HfO₂, which should shift nothing, yet its vacuum step lies 0.26 ± 0.05 V from that of the stack with no layer, for an unknown cause. So the zero of these shifts is unsure by about that much, and those from the blank were mostly more negative than the measured ones.", "threshold_shift_of_all_cells_V": {"mean": -0.332, "standard_error": 0.077, "cells": 127, "mean_from_the_stack_with_no_layer": -0.067}, "r2SCAN": {"vacuum_step_hafnia_less_silica_eV": -1.252, "slab_gap_eV": 4.36, "highest_filled_state_shares": {"O": 0.95, "Si": 0.0, "Hf": 0.05, "Ge": 0.0, "Ho": 0.0}, "lowest_empty_state_shares": {"O": 0.4, "Si": 0.0, "Hf": 0.59, "Ge": 0.0, "Ho": 0.01}, "threshold_shift_V": -0.644, "largest_force_left_eV_per_angstrom": 0.09, "dopants": {"Ge": {"effective_coordination_number": 3.99, "oxygen_bond_angstrom": 1.748, "share_of_its_oxygens_on_Si": 0.62, "share_of_its_oxygens_on_Hf": 0.25}, "Ho": {"effective_coordination_number": 6.05, "oxygen_bond_angstrom": 2.286, "share_of_its_oxygens_on_Si": 0.39, "share_of_its_oxygens_on_Hf": 0.65}}, "Si_O_Si_bridges": 43, "oxygens_on_one_Si": 11, "O_O_bonds": 0}, "structure_from_the_learned_potentials": {"cell_angstrom": [10.5, 10.5, 29.0], "elements": "O O O O Si Si O Si Si Si Si O O Si O O O O Si O O O Si O O O Si Si O Si Si Si Si O O O O Si O O O Si O Si O O O O Si O O O O O O Si Si O Si O O O O O Si O O O O Si O O Hf O O O O O O O O O O O O O O Hf O Hf O Hf O O Hf O O O O O Hf Hf O Hf O O O O O Hf O Hf Hf Hf O Hf O Hf O Hf O O O O O O Hf Hf Hf O Hf O O O Hf Hf Hf O O O O Hf Hf O O Ge Ho O O Ho O O O O Ho Ge O Ho O O Ho O O Ho O", "tags": "111001101011111101001001001001000101011101111011100000110100111010100101112111121122211222112212121121212222222112221212121211122212112121121112111111111111111111111", "positions_angstrom": [[1.516, 4.865, 11.269], [10.32, 8.182, 14.437], [2.026, 3.141, 13.161], [1.158, 9.436, 7.239], [10.282, 9.322, 8.046], [7.041, 7.175, 11.897], [0.78, 0.625, 12.35], [3.871, 9.848, 6.554], [3.322, 10.025, 14.761], [7.702, 5.45, 6.505], [3.926, 0.198, 9.462], [4.33, 6.213, 10.867], [0.844, 6.921, 9.912], [9.309, 8.601, 13.248], [3.067, 10.449, 13.202], [10.024, 3.016, 12.028], [6.388, 6.367, 6.306], [1.832, 8.808, 11.538], [8.786, 3.986, 8.898], [4.925, 8.612, 6.384], [10.262, 4.584, 9.241], [4.45, 1.598, 8.875], [5.206, 7.167, 7.067], [8.115, 8.833, 15.862], [5.641, 7.363, 8.632], [8.546, 9.056, 5.466], [4.598, 5.777, 12.424], [4.771, 2.083, 7.362], [7.656, 3.997, 5.771], [1.097, 5.319, 9.771], [1.164, 9.407, 5.628], [3.706, 4.853, 7.962], [9.131, 0.048, 5.869], [5.037, 4.834, 8.931], [3.899, 6.18, 7.026], [8.136, 3.487, 10.313], [9.299, 10.493, 7.498], [8.468, 3.48, 11.928], [6.153, 10.099, 13.054], [5.651, 7.033, 12.805], [9.624, 7.906, 7.585], [0.541, 8.289, 10.695], [3.095, 5.826, 13.128], [7.488, 0.75, 13.207], [5.12, 10.081, 10.382], [0.422, 7.996, 5.22], [2.739, 0.492, 10.527], [6.893, 6.113, 10.661], [5.53, 6.153, 9.742], [3.931, 3.467, 7.13], [6.352, 2.299, 7.23], [4.395, 0.877, 6.319], [0.125, 0.099, 5.162], [2.744, 9.601, 5.369], [7.188, 0.961, 14.977], [2.144, 10.371, 11.9], [9.46, 7.758, 5.95], [9.866, 8.203, 11.792], [7.792, 2.586, 6.576], [8.871, 6.288, 5.729], [8.196, 4.887, 12.633], [7.482, 0.651, 11.458], [7.957, 7.619, 13.233], [8.246, 1.367, 5.586], [6.379, 9.985, 11.371], [8.867, 2.793, 7.787], [2.046, 9.801, 15.75], [2.251, 5.004, 8.661], [7.91, 5.144, 8.111], [1.819, 4.738, 12.853], [3.472, 9.816, 8.142], [0.059, 9.394, 9.619], [1.861, 2.346, 18.484], [5.832, 9.506, 16.656], [1.497, 9.458, 23.835], [3.456, 5.953, 20.055], [6.195, 4.702, 18.868], [3.644, 4.198, 18.105], [8.567, 5.834, 20.262], [6.739, 5.96, 23.838], [2.572, 7.808, 18.337], [0.495, 0.973, 17.729], [1.811, 7.708, 22.018], [9.555, 9.463, 23.785], [9.551, 5.967, 23.793], [4.291, 0.748, 15.247], [3.162, 2.467, 20.145], [5.592, 0.71, 23.407], [4.342, 4.218, 21.825], [8.184, 5.964, 22.316], [5.672, 9.517, 19.477], [4.225, 7.87, 19.635], [4.342, 0.711, 21.82], [7.067, 4.212, 22.022], [9.372, 7.311, 16.262], [7.066, 0.712, 22.022], [0.869, 5.307, 14.022], [4.298, 5.97, 23.783], [5.508, 7.232, 18.219], [0.724, 6.308, 16.555], [5.596, 4.212, 23.41], [4.553, 0.697, 19.637], [7.066, 7.712, 22.025], [4.583, 4.051, 19.849], [1.815, 0.71, 22.018], [9.594, 0.712, 21.832], [9.553, 2.462, 23.787], [6.74, 9.462, 23.838], [1.812, 4.214, 22.012], [2.93, 9.46, 22.302], [4.298, 9.463, 23.775], [9.633, 0.697, 19.558], [1.701, 9.649, 17.977], [0.349, 0.71, 23.413], [9.593, 4.214, 21.833], [5.591, 7.711, 23.411], [8.942, 3.729, 17.837], [0.35, 4.211, 23.414], [8.382, 9.479, 20.063], [0.347, 7.709, 23.416], [8.361, 2.464, 20.062], [1.496, 5.957, 23.836], [0.52, 9.686, 19.641], [1.496, 2.464, 23.829], [8.409, 7.464, 18.065], [3.113, 0.721, 18.163], [7.071, 2.985, 18.263], [2.932, 5.962, 22.305], [8.182, 9.462, 22.314], [4.299, 2.463, 23.774], [9.667, 4.247, 19.696], [6.74, 2.462, 23.834], [1.28, 3.87, 17.386], [5.82, 1.437, 17.645], [8.184, 2.462, 22.313], [2.142, 5.711, 18.01], [2.931, 2.463, 22.3], [6.046, 6.283, 15.437], [5.72, 2.372, 19.867], [9.594, 7.709, 21.832], [0.589, 5.699, 19.357], [5.269, 5.538, 17.076], [7.231, 9.091, 18.185], [4.341, 7.71, 21.822], [0.424, 2.483, 19.826], [5.806, 0.671, 16.091], [9.609, 0.09, 15.97], [7.706, 2.436, 13.064], [3.221, 9.568, 20.185], [10.337, 4.205, 15.82], [10.374, 2.078, 14.777], [3.398, 6.059, 16.373], [3.929, 8.514, 14.659], [0.039, 8.855, 17.137], [6.148, 8.293, 14.759], [0.539, 2.16, 13.147], [6.346, 3.819, 16.472], [2.104, 7.113, 14.935], [7.033, 8.551, 11.05], [5.302, 4.464, 12.924], [6.95, 4.515, 14.404], [8.375, 0.349, 17.876], [8.836, 10.188, 13.514], [9.893, 7.649, 19.687], [8.732, 5.572, 15.518]]}, "structure_after_r2SCAN": {"cell_angstrom": [10.5, 10.5, 29.0], "elements": "O O O O Si Si O Si Si Si Si O O Si O O O O Si O O O Si O O O Si Si O Si Si Si Si O O O O Si O O O Si O Si O O O O Si O O O O O O Si Si O Si O O O O O Si O O O O Si O O Hf O O O O O O O O O O O O O O Hf O Hf O Hf O O Hf O O O O O Hf Hf O Hf O O O O O Hf O Hf Hf Hf O Hf O Hf O Hf O O O O O O Hf Hf Hf O Hf O O O Hf Hf Hf O O O O Hf Hf O O Ge Ho O O Ho O O O O Ho Ge O Ho O O Ho O O Ho O", "tags": "111001101011111101001001001001000101011101111011100000110100111010100101112111121122211222112212121121212222222112221212121211122212112121121112111111111111111111111", "positions_angstrom": [[1.53, 4.839, 11.201], [10.227, 8.286, 14.326], [2.017, 3.14, 13.099], [1.158, 9.436, 7.239], [10.282, 9.322, 8.046], [6.931, 7.302, 11.799], [0.721, 0.565, 12.334], [3.871, 9.848, 6.554], [3.18, 10.083, 14.612], [7.702, 5.45, 6.505], [3.835, 0.227, 9.441], [4.257, 6.25, 10.761], [0.803, 6.91, 9.873], [9.2, 8.659, 13.131], [3.079, 10.484, 13.032], [10.068, 2.924, 11.832], [6.388, 6.367, 6.306], [1.787, 8.781, 11.506], [8.786, 3.986, 8.898], [4.925, 8.612, 6.384], [10.258, 4.572, 9.22], [4.45, 1.598, 8.875], [5.206, 7.167, 7.067], [8.066, 8.91, 15.716], [5.641, 7.363, 8.632], [8.546, 9.056, 5.466], [4.55, 5.851, 12.318], [4.771, 2.083, 7.362], [7.656, 3.997, 5.771], [1.083, 5.318, 9.734], [1.164, 9.407, 5.628], [3.706, 4.853, 7.962], [9.131, 0.048, 5.869], [5.052, 4.817, 8.911], [3.899, 6.18, 7.026], [8.095, 3.485, 10.268], [9.299, 10.493, 7.498], [8.533, 3.455, 11.845], [6.086, 10.03, 13.01], [5.51, 7.186, 12.66], [9.624, 7.906, 7.585], [0.499, 8.268, 10.66], [3.069, 5.84, 13.047], [7.389, 0.789, 13.109], [4.913, 10.038, 10.428], [0.422, 7.996, 5.22], [2.57, 0.526, 10.408], [6.85, 6.147, 10.661], [5.51, 6.147, 9.711], [3.931, 3.467, 7.13], [6.352, 2.299, 7.23], [4.395, 0.877, 6.319], [0.125, 0.099, 5.162], [2.744, 9.601, 5.369], [7.004, 1.077, 14.772], [2.077, 10.364, 11.8], [9.46, 7.758, 5.95], [9.79, 8.187, 11.715], [7.792, 2.586, 6.576], [8.871, 6.288, 5.729], [8.362, 4.855, 12.57], [7.232, 0.747, 11.38], [7.853, 7.666, 13.132], [8.246, 1.367, 5.586], [6.221, 10.008, 11.337], [8.867, 2.793, 7.787], [1.817, 9.915, 15.491], [2.251, 5.004, 8.661], [7.91, 5.144, 8.111], [1.815, 4.735, 12.775], [3.472, 9.816, 8.142], [0.051, 9.408, 9.612], [1.899, 2.367, 18.177], [5.744, 9.542, 16.42], [1.498, 9.442, 23.491], [3.428, 5.912, 19.709], [6.158, 4.658, 18.514], [3.553, 4.087, 17.806], [8.554, 5.816, 19.918], [6.74, 5.944, 23.494], [2.572, 7.779, 17.987], [0.537, 0.939, 17.512], [1.812, 7.692, 21.674], [9.555, 9.447, 23.442], [9.552, 5.951, 23.449], [4.108, 0.829, 15.128], [3.182, 2.43, 19.827], [5.593, 0.694, 23.063], [4.342, 4.201, 21.481], [8.184, 5.947, 21.972], [5.669, 9.462, 19.125], [4.235, 7.826, 19.267], [4.342, 0.694, 21.476], [7.068, 4.196, 21.678], [9.294, 7.32, 16.081], [7.067, 0.695, 21.678], [0.82, 5.335, 13.877], [4.298, 5.954, 23.439], [5.339, 7.092, 17.819], [0.632, 6.317, 16.342], [5.596, 4.196, 23.066], [4.592, 0.68, 19.306], [7.066, 7.696, 21.681], [4.574, 4.016, 19.523], [1.815, 0.694, 21.674], [9.594, 0.696, 21.488], [9.554, 2.445, 23.443], [6.741, 9.446, 23.494], [1.813, 4.198, 21.668], [2.93, 9.443, 21.958], [4.299, 9.447, 23.431], [9.68, 0.748, 19.262], [1.734, 9.642, 17.893], [0.35, 0.694, 23.069], [9.594, 4.198, 21.489], [5.592, 7.695, 23.067], [8.915, 3.766, 17.536], [0.35, 4.194, 23.07], [8.393, 9.528, 19.717], [0.348, 7.693, 23.072], [8.384, 2.46, 19.737], [1.496, 5.94, 23.492], [0.533, 9.698, 19.479], [1.497, 2.448, 23.485], [8.294, 7.496, 17.834], [3.131, 0.718, 17.86], [7.08, 2.948, 17.982], [2.933, 5.945, 21.961], [8.182, 9.446, 21.97], [4.3, 2.446, 23.43], [9.701, 4.275, 19.367], [6.741, 2.445, 23.49], [1.163, 3.897, 17.174], [5.796, 1.389, 17.448], [8.184, 2.445, 21.969], [2.104, 5.695, 17.755], [2.932, 2.447, 21.956], [5.963, 6.219, 15.13], [5.741, 2.367, 19.616], [9.595, 7.692, 21.488], [0.57, 5.771, 19.099], [5.174, 5.419, 16.722], [7.313, 9.246, 17.852], [4.342, 7.694, 21.478], [0.464, 2.507, 19.538], [5.669, 0.705, 15.859], [9.849, 0.017, 15.752], [7.762, 2.447, 12.956], [3.201, 9.544, 19.792], [10.249, 4.234, 15.613], [10.357, 2.095, 14.655], [3.284, 5.952, 16.057], [3.799, 8.572, 14.605], [0.012, 8.796, 17.078], [6.035, 8.281, 14.653], [0.534, 2.151, 13.039], [6.29, 3.706, 16.168], [2.015, 7.125, 14.773], [6.982, 8.645, 10.923], [5.329, 4.56, 12.75], [6.967, 4.485, 14.189], [8.45, 0.468, 17.549], [8.744, 10.239, 13.359], [9.852, 7.678, 19.358], [8.642, 5.604, 15.341]]}, "notes_on_the_results": {"known_limit": "Where our DFT code holds a lanthanide's 4f shell in the core, it uses pslibrary's PAW files with an added f projector. That projector was set by agreement with VASP, so a repeat in VASP isn't wholly independent. "}, "run_times": ["melt and quench of 2 cells with the learned potential PET-MAD, 64 runs (165 atoms): 2,125 to 6,753 s each on 4 vCPUs (AMD EPYC, Intel Xeon).", "r²SCAN relaxation in our DFT code, 128 runs (165 atoms): 125 to 867 s each on 16 vCPUs (AMD EPYC, Intel Xeon).", "HSE06 single point in our DFT code, 4 runs (165 atoms): 452 to 1,089 s each on 16 vCPUs (AMD EPYC, Intel Xeon)."]}